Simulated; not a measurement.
{"title": "A matched pair for the selective deposition of Mo: MoO₂Cl₂, with CF₃C₂H₄SH as the inhibitor, on Mo(110) and on Si₃N₄", "precursor": "MoO₂Cl₂ [dichlorodioxomolybdenum]", "inhibitor": "CF₃C₂H₄SH [3,3,3-trifluoropropanethiol]", "series": ["Selective deposition: MoO₂Cl₂ [dichlorodioxomolybdenum], after each inhibitor, on two surfaces. The first is bare Mo(110), and the second is amorphous Si₃N₄ with 4.3 NH₂ and 4.3 NH per nm²"], "method": "Plane-wave PAW DFT, on periodic slabs. Learned potentials quenched any glass and proposed the poses and paths, and r²SCAN+rVV10 refined the lowest, so it gives the structures, bond lengths and charges. The other functionals' energies are single points on those structures, with hybrids only where the slab has a gap. A lower pose or path may exist, and only a few sorts of first reaction were searched. On a layer those were up to three sorts at what is left of the surface, and one attack on the inhibitor.", "known_errors": "Such calculations failed our test of whether they predict a measured selectivity. A kinetic rule, which we fixed beforehand, turned their energies into a call of growth on one surface, on the other, or with no selectivity. It was right for 22 of 50 published cases (44%), where always saying “no selectivity” is right for 25. Of the 25 selective cases it got 6 and had 3 backwards, and it called 9 of the other 25 selective. Where all the functionals agreed it was right for 19 of 38. On 24 further cases it got 11, as does that same guess. This tests the slabs, the energies and that rule together, and says nothing of any one energy's accuracy. The simpler comparisons of rates that are given here weren't tested themselves, and neither they nor the methods' agreement should be read as a forecast of whether or where a film grows. Each surface is one small, ideal patch, which is taken to stay as it is. A rate is that of the most reactive site that was found, however scarce, so a face with few such sites can seem as reactive as one with many. Steps, grain boundaries, dirt, later reactions, the precursor's decomposition in the gas and the growth of nuclei are left out, so a ratio of first steps' rates isn't a film's selectivity. This method's transition states missed our check against measurements: r²SCAN+rVV10 put 18 of 19, mostly of small molecules on silicon and metals, lower against the gas than experiments do, and was off by 0.38 eV on average (76% of their mean size, or 3.7 decades in a rate at 250 °C), and rev-vdW-DF2 by 0.30 eV (59%). A second check judged r²SCAN+rVV10's mean errors by pass marks that we fixed beforehand. Its measurements are mostly of small molecules, and its desorptions mostly of weakly bound ones, near 200 K. The 55 free-energy barriers to desorption from metals were 22% off, mostly too high, which passes, but is no better than guessing one value for all (rev-vdW-DF2 was 30% off, mostly too low, and misses). Without Au and Ag r²SCAN+rVV10's error is 32%, which would miss. The 31 on bare oxides and graphite were 18% off, which passes (rev-vdW-DF2 was 29% off, and misses). The 20 prefactors of desorption were 1.5 decades off, mostly too high, which only just passes, but is no better than guessing one value for all. The 16 free-energy barriers to a first reaction on metals were 26% off, mostly too low, which misses (rev-vdW-DF2 was 26% off, mostly too low, and misses). The 14 free-energy barriers to a layer's decomposition on metals were 51% off, mostly too high, which misses, and is no better than guessing one value for all (rev-vdW-DF2 was 50% off, and misses). The worst was four times too high, in a perfect layer that left its fragments no free site, and 3 more layers gave no value. The 10 chances that a precursor reacts at a collision were 4.2 decades off, too high in 8, which misses, and is no better than guessing one value for all (rev-vdW-DF2 was 4.0 decades off, too high in 8, and misses). About half of those references are our estimates from the dose that saturates a face, whereas the calculation is for its best site. The 12 chances that H₂ or CH₄ reacts at a collision with a metal were 1.6 decades off, too high in 12, which passes (rev-vdW-DF2 was 1.0 decades off, too high in 10, and passes). The 43 full layers' densities were 27% off, which misses. On metals the outcome was right for 42 of 43 molecules that react on heating, and 18 of 27 that leave whole, which misses. Another 5 of its slowest cases hadn't ended. No rate was checked for a precursor of Mo, Ru or Hf, on a native oxide, or for any precursor on a layer. The Si₃N₄ slab isn't in its lowest form. The values here count from the slab as it was prepared, unless they say otherwise.", "definitions": "Energies are electronic ones, in eV, with no zero-point term. A binding energy, a top and a reaction energy count from the surface and the molecule apart, and are negative where they lie lower. A reaction's top is its highest saddle, or what stands in for one, and its products may lie higher still. Its barrier is that top above the whole molecule's bound state, as it's given. No barrier was searched between that state and the gas or a path's start, so the desorption barrier is taken as the binding's size. A reaction's values are those of the site where its path was followed, and its product may lie lower at another. A table of the fastest reaction's rates takes each method's own fastest at each temperature. But on a layer each reaction's way in from the gas was followed too, and gives the top where it's the harder step. A layer's loss counts from the intact layer, with any co-reactant apart. It's that of one of the better-held molecules, so a weaker one may go sooner, and the last ones later. A method that has no value for it is given r²SCAN+rVV10's in the fates. Those and the uptakes are a freshly dosed layer's, before any co-reactant. A star marks what is bound to the surface, and ·H a molecule or ligand that has taken up a hydrogen.", "rates": {"about": "Rates are by transition-state theory, from each named method's energies on r²SCAN+rVV10's structures, with a value for each temperature. The spread is the range of the methods' logarithms. rev-vdW-DF2 and optB88-vdW are close kin, so their agreement shows little. Gases are ideal, with their translation, rigid rotation, symmetry number and spin. Calculated vibrations are r²SCAN+rVV10's harmonic ones, of the whole molecule and of the surface's light atoms that it engages. A small imaginary one counts as real, and any under 50 cm⁻¹ is raised to that. Vibrations from the clean face are r²SCAN+rVV10's harmonic ones for the same sort of state without the inhibitor, so they leave out any entropy that crowding takes. Estimated vibrations come from a rule of ours, which turns a gas's rigid motions into soft vibrations and is fitted to calculated ones, so their prefactors are only typical ones. On 919 calculated states, most of them outside that fit, it misses the free energy's thermal part by 12% on average (about 13-fold in a rate at 280 °C), and by far more with bulky ligands, so it's shifted to match a like calculated state where there is one. Every site is taken to cover 0.2 nm², to match the calculated one, to ignore its neighbours and to trap each molecule that strikes it while it's empty. Desorption follows from that by detailed balance. “At once” marks a constant over kT/h, about 10¹³ s⁻¹, where this theory fails and no spread is given. A reaction's rate is how fast an unreacted site is converted for good, if that were its only reaction. A product can fall back until its by-product leaves, or until a further step uses it up, which is assumed to take a second. Only the time that a site spends unreacted is counted, unless a reaction's note says otherwise, so a rate can exceed that step's. A reaction with no barrier, whose product lies below the bound molecule, is taken straight from the gas, with no wait as that molecule, so its rate is an upper limit. A layer's group that leaves as a molecule counts as lost only once it's in the gas. An H atom that splits off an arriving molecule on a metal is assumed not to return. The rate includes the wait for a molecule, so it can't exceed the collisions, and methods that all reach that limit may still differ on the barrier. Tunnelling, other conformers and a weakly bound molecule's free gliding are left out, so the spread isn't the whole error. These are single steps on an ideal face, and not rates of growth.", "celsius": [250, 400, 550], "pressures_Pa": {"precursor": 10, "inhibitor": 100}}, "surfaces": {"Mo(110)": {"is": "bare Mo(110)", "work_function_eV": {"r²SCAN+rVV10": 4.74}}, "Si₃N₄": {"is": "amorphous Si₃N₄ with 4.3 NH₂ and 4.3 NH per nm²", "note": "This is one patch of 1.2 nm² of one glass, whose sites differ from each other and from other patches'. Its top has tetrahedra that share an edge, which may be unusually reactive.", "slab's_band_edges_from_the_vacuum_eV": {"r²SCAN+rVV10": {"highest_filled": -4.53, "lowest_empty": -0.76}, "HSE06-D3(BJ)": {"highest_filled": -5.15, "lowest_empty": -0.75}}}}, "precursor_on_the_clean_surfaces": {"Mo(110)": {"cell": "1.12 nm², 64 atoms before the gas, 3×3 k-points and 540 eV", "doubts": ["Some of these results are doubtful; see the notes after them."], "whole_molecule": {"held_by": "4 bonds between its Mo and the face's Mo, 4 bonds between its O and the face's Mo and 5 bonds between its Cl and the face's Mo", "shortest_distances_Å": {"its Mo to the face's Mo": 2.39, "its O to the face's Mo": 1.91, "its Cl to the face's Mo": 2.51}, "its_most_stretched_bond": "Mo–Cl, by 27%", "bader_charge_of_the_bound_molecule_e": -2.42, "binding_energy_eV": {"r²SCAN+rVV10": -5.06, "rev-vdW-DF2": -4.54, "optB88-vdW": -4.52, "spread": "0.54 eV (11%)"}, "vibrations": "calculated", "desorption": {"log10_prefactor_per_second_at_400_C": 17.6, "log10_rate_constant_per_second": {"r²SCAN+rVV10": [-30.1, -19.5, -12.7], "rev-vdW-DF2": [-25.1, -15.5, -9.5], "optB88-vdW": [-24.9, -15.4, -9.4], "spread": [5.2, 4.1, 3.3]}}}, "fastest_reaction_by_r²SCAN+rVV10_at_400_C": {"equation": "MoO₂Cl₂ → MoO₂Cl* + Cl*", "doubts": ["Some of these results are doubtful; see the notes after them."], "sort": "scission of its Mo–Cl bond", "bader_charge_of_the_gas's_atoms_at_its_end_e": -2.71, "reaction_energy_eV": {"r²SCAN+rVV10": -5.98, "rev-vdW-DF2": -5.35, "optB88-vdW": -5.3, "spread": "0.68 eV (11%)"}, "vibrations": "calculated", "notes_on_the_results": {"doubts": ["No barrier was found on the path to its product, so its rate is an upper limit.", "Its reaction energy is that of a lower form of the product, to which no way was calculated."]}}, "other_reactions": [{"equation": "MoO₂Cl₂ → MoOCl* + O* + Cl*, in which further bonds part too", "doubts": ["Some of these results are doubtful; see the notes after them."], "r²SCAN+rVV10": {"reaction_energy_eV": -6.15}, "notes_on_the_results": {"doubts": ["Another proposed path, which might be lower, came to nothing in DFT.", "One of its bonds parts where no saddle was located, so its saddle is that of another stage.", "Bonds other than its own changed too, and the energies include that."]}}], "notes_on_the_results": {"doubts": ["The bound molecule has a bond far longer than in the gas (Mo–Cl, by 27%), so it's only loosely called whole.", "The single point of the bound molecule has a force of 0.18 eV/Å, where the run that made its structure had 0.02. That run had no spin, and the single point has moments."]}}, "Si₃N₄": "It isn't given here."}, "inhibitor_on_the_clean_surfaces": {"Mo(110)": {"cell": "1.12 nm², 64 atoms before the gas, 3×3 k-points and 570 eV", "whole_molecule": {"held_by": "2 bonds between its S and the face's Mo", "shortest_distances_Å": {"its S to the face's Mo": 2.43}, "bader_charge_of_the_bound_molecule_e": -0.24, "binding_energy_eV": {"r²SCAN+rVV10": -1.91, "rev-vdW-DF2": -1.71, "optB88-vdW": -1.69, "spread": "0.22 eV (12%)"}, "vibrations": "calculated", "desorption": {"log10_prefactor_per_second_at_400_C": 18.2, "log10_rate_constant_per_second": {"r²SCAN+rVV10": [1.0, 4.9, 7.3], "rev-vdW-DF2": [2.9, 6.3, 8.5], "optB88-vdW": [3.0, 6.5, 8.6], "spread": [2.0, 1.6, 1.3]}}}, "fastest_reaction_by_r²SCAN+rVV10_at_400_C": {"equation": "CF₃C₂H₄SH → C₃H₄F₃S* + H*, by S–H scission", "sort": "scission of its S–H bond", "lengths_at_its_top_Å": {"S–H, parting": 1.42}, "bader_charge_of_the_gas's_atoms_at_its_end_e": -1.1, "vibrations": "calculated", "log10_prefactor_per_second_at_400_C": 12.6}, "other_reactions": [{"equation": "CF₃C₂H₄SH → C₃H₄F₃S* + H*, by C–H scission", "doubts": ["Some of these results are doubtful; see the notes after them."], "notes_on_the_results": {"doubts": ["Its reaction energy is that of a lower form of the product, to which no way was calculated."]}}]}, "Si₃N₄": {"cell": "1.16 nm², 105 atoms before the gas, 1×1 k-points and 570 eV", "whole_molecule": {"held_by": "1 hydrogen bond between its H and the face's N and 1 hydrogen bond between its S and the face's H", "shortest_distances_Å": {"its H to the face's N": 2.03, "its S to the face's H": 2.59}, "bader_charge_of_the_bound_molecule_e": -0.05, "binding_energy_eV": {"r²SCAN+rVV10": -0.79, "rev-vdW-DF2": -0.72, "optB88-vdW": -0.88, "HSE06-D3(BJ)": -0.86, "ωB97M-V": -0.78, "spread": "0.16 eV (20%)"}, "vibrations": "calculated", "desorption": {"log10_prefactor_per_second_at_400_C": 17.3, "log10_rate_constant_per_second": {"r²SCAN+rVV10": [10.9, 12.4, "at once"], "rev-vdW-DF2": [11.6, 12.9, "at once"], "optB88-vdW": [10.1, 11.7, 12.7], "HSE06-D3(BJ)": [10.2, 11.8, 12.8], "ωB97M-V": [11.0, 12.5, "at once"], "spread": [1.5, 1.2, null]}}}, "fastest_reaction_by_r²SCAN+rVV10_at_400_C": {"equation": "NH₂* + CF₃C₂H₄SH → C₃H₄F₃S* + NH₃", "sort": "condensation of its S–H with the face's N–H group", "lengths_at_its_top_Å": {"S–H, parting": 2.39, "H–N, forming": 1.02, "Si–S, forming": 2.79}, "reaction_energy_with_the_by_product_in_the_gas_eV": {"r²SCAN+rVV10": -0.35, "rev-vdW-DF2": -0.35, "optB88-vdW": -0.44, "HSE06-D3(BJ)": -0.45, "ωB97M-V": -0.36, "spread": "0.10 eV (29%)"}, "desorption_barrier_of_the_by_product_eV": {"r²SCAN+rVV10": 0.54, "rev-vdW-DF2": 0.51, "optB88-vdW": 0.57, "HSE06-D3(BJ)": 0.55, "ωB97M-V": 0.54, "spread": "0.06 eV (11%)"}, "vibrations": "calculated", "log10_prefactor_per_second_at_400_C": 11.6}, "other_reactions": [{"equation": "CF₃C₂H₄SH → C₃H₄F₃S* + H*, by S–H scission, opening one of the face's Si–N bonds", "notes_on_the_results": {"doubts": ["At 400 °C its product mostly falls back."]}}]}}, "inhibitor_layers": {"Mo(110)": {"form": "a layer of C₃H₄SF₃ from CF₃C₂H₄SH, held by S–Mo bonds (CF₃C₂H₄SH → C₃H₄SF₃* + ½ H₂)", "doubts": ["Some of these results are doubtful; see the notes after them."], "molecules_in_the_cell": 9, "molecules_per_nm2": 5.9, "height_Å": 6.9, "bonds_to_the_face": {"S–Mo": {"for_each_molecule": 3.0, "mean_Å": 2.48}}, "share_of_the_face_hidden_from_above": 1.0, "widest_opening_from_above_Å": 0.1, "widest_opening_with_one_missing_Å": 2.5, "energy_of_adding_the_first_eV": {"r²SCAN+rVV10": -2.84, "rev-vdW-DF2": -2.61, "optB88-vdW": -2.61, "spread": "0.23 eV (8%)"}, "loss_by_heat": {"equation": "C₃H₄F₃S* → C₃H₄F₃* + S*", "doubts": ["Some of these results are doubtful; see the notes after them."], "reaction_energy_eV": {"r²SCAN+rVV10": -0.35, "optB88-vdW": -0.16}, "vibrations": "calculated and estimated", "log10_rate_of_crossing_its_top_per_molecule_per_second": {"r²SCAN+rVV10": [6.8, 8.3, 9.2], "rev-vdW-DF2": [8.3, 9.5, 10.2], "optB88-vdW": [8.3, 9.4, 10.2], "spread": [1.5, 1.2, 1.0]}, "notes_on_the_results": {"doubts": ["By r²SCAN+rVV10 at 400 °C its product mostly falls back, so its rate of crossing is an upper limit on its decomposing by this path.", "In C₃H₄F₃S* → C₃H₄F₃* + S* nothing was followed to the gas. Its products were reached by no joined path, and may still lie far above their lowest places. So the molecule may decompose nearly as fast as it crosses that top.", "Its reaction energy is that of a lower form of the product, to which no way was calculated.", "The layer is crowded, in that its weakest molecule gains 1.0 eV less than a lone one in r²SCAN+rVV10. Any one molecule's loss can relieve that, so a fast loss may only thin the layer.", "The products of C₃H₄F₃S* → C₃H₄F₃* + S* were found at another of the layer's molecules than its top, and are listed with the first one's numbers."]}}, "notes_on_the_results": {"doubts": ["The program warned of the cell with 8 molecules (density in vacuum).", "The program warned of the cell with 9 molecules (density in vacuum).", "The program warned of the cell with 10 molecules (density in vacuum).", "The program warned of the layer with a hole (density in vacuum)."]}}, "Si₃N₄": {"form": "a layer of C₃H₄SF₃ from CF₃C₂H₄SH, held by S–Si bonds, in place of some of the face's NH₂ (CF₃C₂H₄SH + NH₂* → C₃H₄SF₃* + NH₃)", "molecules_in_the_cell": 4, "molecules_per_nm2": 3.4, "height_Å": 4.1, "bonds_to_the_face": {"S–Si": {"for_each_molecule": 1.0, "mean_Å": 2.15}}, "share_of_the_face_hidden_from_above": 0.9, "widest_opening_from_above_Å": 1.9, "widest_opening_with_one_missing_Å": 4.4, "face's_protons_left_in_the_cell": {"N–H": 7}, "energy_of_adding_the_first_eV": {"r²SCAN+rVV10": -0.42, "rev-vdW-DF2": -0.42, "optB88-vdW": -0.51, "HSE06-D3(BJ)": -0.56, "ωB97M-V": -0.43, "spread": "0.14 eV (33%)"}, "loss_by_heat": {"equation": "C₃H₄F₃S* → C₃H₃F₃ + S* + H*", "doubts": ["Some of these results are doubtful; see the notes after them."], "reaction_energy_with_the_by_product_in_the_gas_eV": {"r²SCAN+rVV10": 1.6, "rev-vdW-DF2": 1.46, "optB88-vdW": 1.62, "HSE06-D3(BJ)": 1.61, "ωB97M-V": 1.63, "spread": "0.17 eV (11%)"}, "vibrations": "calculated", "log10_rate_per_molecule_per_second": {"r²SCAN+rVV10": [-4.9, -0.9, 1.7], "rev-vdW-DF2": [-3.8, 0.0, 2.4], "optB88-vdW": [-3.9, -0.1, 2.3], "HSE06-D3(BJ)": [-6.4, -2.0, 0.7], "ωB97M-V": [-8.5, -3.7, -0.6], "spread": [4.7, 3.7, 3.0]}, "notes_on_the_results": {"doubts": ["The layer is crowded, in that its weakest molecule gains 0.5 eV less than a lone one in r²SCAN+rVV10. Any one molecule's loss can relieve that, so a fast loss may only thin the layer."]}}, "notes_on_the_results": {"doubts": ["By r²SCAN+rVV10 this form wouldn't be taken up in 100 s at 100 Pa and then stay for a second, between 100 and 300 °C, so the layer may not form."]}}}, "precursor_on_a_full_layer": {"Mo(110)": {"note": "These take the layer as given, though r²SCAN+rVV10 doesn't show it to stay at 250 or 400 or 550 °C.", "cell": "1.54 nm², with 187 atoms in the slab and its layer, 2×2 k-points and a cutoff of 570 eV", "whole_molecule": {"held_by": "no bond or hydrogen bond, going by distances", "shortest_distances_Å": {"its O to an inhibitor's F": 2.91}, "height_of_its_Mo_above_the_undisturbed_layer's_highest_heavy_atom_Å": 2.4, "bader_charge_of_the_bound_molecule_e": 0.01, "binding_energy_eV": {"r²SCAN+rVV10": -0.33, "rev-vdW-DF2": -0.23, "optB88-vdW": -0.39, "spread": "0.16 eV (48%)"}, "vibrations": "estimated", "desorption": {"log10_rate_constant_per_second": {"r²SCAN+rVV10": ["at once", "at once", "at once"], "rev-vdW-DF2": ["at once", "at once", "at once"], "optB88-vdW": ["at once", "at once", "at once"]}}}}, "Si₃N₄": {"note": "These take the layer as given, though r²SCAN+rVV10 doesn't show it to stay at 250 or 400 or 550 °C.", "cell": "1.16 nm², with 137 atoms in the slab and its layer, 1×1 k-points and a cutoff of 570 eV", "whole_molecule": {"held_by": "no bond or hydrogen bond, going by distances", "shortest_distances_Å": {"its Mo to an inhibitor's F": 3.05}, "height_of_its_Mo_above_the_undisturbed_layer's_highest_heavy_atom_Å": -0.3, "bader_charge_of_the_bound_molecule_e": 0.02, "binding_energy_eV": {"r²SCAN+rVV10": -0.56, "rev-vdW-DF2": -0.41, "optB88-vdW": -0.64, "HSE06-D3(BJ)": -0.52, "ωB97M-V": -0.56, "spread": "0.23 eV (41%)"}, "vibrations": "estimated", "desorption": {"log10_rate_constant_per_second": {"r²SCAN+rVV10": [12.4, "at once", "at once"], "rev-vdW-DF2": ["at once", "at once", "at once"], "optB88-vdW": [11.6, 12.7, "at once"], "HSE06-D3(BJ)": [12.8, "at once", "at once"], "ωB97M-V": [12.4, "at once", "at once"]}}}, "other_reactions": [{"equation": "N–H* + MoO₂Cl₂ → N–MoO₂Cl* + HCl", "doubts": ["Some of these results are doubtful; see the notes after them."], "r²SCAN+rVV10": {"reaction_energy_with_the_by_product_in_the_gas_eV": 0.9}, "notes_on_the_results": {"doubts": ["Its saddle wasn't followed down to the reactants and the products."]}}]}}, "precursor_on_a_layer_with_one_molecule_missing": {"Mo(110)": {"note": "These take the layer as given, though r²SCAN+rVV10 doesn't show it to stay at 250 or 400 or 550 °C.", "cell": "1.54 nm², with 176 atoms in the slab and its layer, 2×2 k-points and a cutoff of 570 eV", "whole_molecule": {"held_by": "no bond or hydrogen bond, going by distances", "shortest_distances_Å": {"its O to an inhibitor's H": 2.35}, "height_of_its_Mo_above_the_undisturbed_layer's_highest_heavy_atom_Å": 1.1, "bader_charge_of_the_bound_molecule_e": -0.01, "binding_energy_eV": {"r²SCAN+rVV10": -0.46, "rev-vdW-DF2": -0.32, "optB88-vdW": -0.52, "spread": "0.20 eV (43%)"}, "vibrations": "estimated", "desorption": {"log10_rate_constant_per_second": {"r²SCAN+rVV10": ["at once", "at once", "at once"], "rev-vdW-DF2": ["at once", "at once", "at once"], "optB88-vdW": [12.8, "at once", "at once"]}}}, "notes_on_the_results": {"doubts": ["The whole precursor binds more strongly once it has entered between the inhibitors, which is listed as a reaction.", "The search met a form of the layer that lies 0.37 eV below the one that it was given, and its energies count from that."]}}}, "comparison": {"about": "These are calculated steps on ideal slabs, and no forecast of whether or where a film grows, even where the methods agree. A rule that we built on such steps called 22 of 50 published cases of selective deposition rightly (44%), where always saying “no selectivity” gets 25. What follows comes from the same states as the rates above. The precursor's uptake is how often an empty site gains it for at least a second. Where the bound molecule stays that long, every collision is assumed to count, less any that a calculated saddle before that state turns back. Otherwise it's the collisions times the chance of its likeliest reaction that leaves its central atom there. It has a range where a product can fall back or carry that atom off, or where the whole molecule, if it ignored its neighbours, would fill most sites but leaves within a second, as the further step that uses that state up takes a second or no time. Where r²SCAN+rVV10 has a by-product leave within that second, its calculated exit is the further step, and gives no range. By our own criterion the inhibitor stays where a lone molecule takes the layer's form within 100 s at 100 Pa, and then can't return to the gas within a second. A form that loses an H to a metal, or an acidic one to a bare metallic nitride's N or a metal's adsorbed O (whose hop to the metal is assumed), stays instead unless it's over 0.2 eV uphill in free energy, with that H adsorbed or gone as H₂ at 0.1 Pa, and always where we lack the H's energy. The layer is then taken to be complete, unless heat removes one of its molecules, or takes one over the top of a scission on a metal (other than a β hydrogen's), within a second, which may only thin it, and the precursor then has no rate. Nor has it where a form that wouldn't last crosses such a top, or loses one of two fragments other than H, sooner than it returns to the gas. Otherwise, where no form stays the surface is taken to be clean, though a few molecules may still break there, and where only another form does, whose layer wasn't calculated, the precursor has no rate. A layer is full by our own cut-off on what a further molecule gains, and a missing molecule's site is as it was before the inhibitor came. Further bonds, cross-links and reactions of a molecule's leftover ligands are left out, and only a few sorts of loss were searched. A form that has given off a by-product is assumed not to return, though on a hydroxylated oxide it might, by taking a neighbouring OH's proton.", "the_inhibitor's_fate": {"Mo(110)": {"r²SCAN+rVV10": ["thins or decomposes", "thins or decomposes", "thins or decomposes"], "rev-vdW-DF2": ["thins or decomposes", "thins or decomposes", "thins or decomposes"], "optB88-vdW": ["thins or decomposes", "thins or decomposes", "thins or decomposes"]}, "Si₃N₄": {"r²SCAN+rVV10": ["reacts too slowly to stay", "reacts too slowly to stay", "reacts too slowly to stay"], "rev-vdW-DF2": ["reacts too slowly to stay", "reacts too slowly to stay", "reacts too slowly to stay"], "optB88-vdW": ["reacts too slowly to stay", "reacts too slowly to stay", "thins or decomposes"], "HSE06-D3(BJ)": ["reacts too slowly to stay", "reacts too slowly to stay", "thins or decomposes"], "ωB97M-V": ["reacts too slowly to stay", "reacts too slowly to stay", "reacts too slowly to stay"]}}, "at_400_C": {"the inhibitor": "By r²SCAN+rVV10, on Mo(110) the inhibitor thins or decomposes, and on Si₃N₄ it reacts too slowly to stay. On Mo(110) heat breaks up a better-held molecule of the layer in very roughly 10^-8 s (C₃H₄F₃S* → C₃H₄F₃* + S*, -0.3 eV), though its fragments may rejoin. What that leaves can differ from the calculated gap. On Si₃N₄ the inhibitor would react in about 10^2.9 s, so a longer dose or a slightly lower barrier would leave some of it."}}, "run_times": {"about": "Measured hours of all the calculations that this pair draws on, most of which other records share. A card is a GPU.", "programs": ["dft", "dft", "PET-MAD-S 1.6.0", "dft-python", "simple-dftd3 1.7"], "r²SCAN+rVV10": {"core_hours": 1963.18}, "rev-vdW-DF2": {"core_hours": 317.61}, "optB88-vdW": {"core_hours": 339.27}, "HSE06-D3(BJ)": {"core_hours": 50.06, "card_hours": 0.01}, "ωB97M-V": {"core_hours": 141.5, "card_hours": 0.01}, "searches, and other runs": {"core_hours": 771.45, "card_hours": 0.22}}}